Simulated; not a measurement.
{"series": "The Σ19 (116)[1-10] symmetric tilt boundary in rock salt crystals", "what_changes": "the crystal", "about": "These values are gathered from the members' own records, and the series may have further members that aren't given here. A pair of members is compared in the methods that have both. The methods disagree on it if two put it in opposite orders, each by more than any stated margin, and it's otherwise too close to tell if one is within that margin. Signs are counted likewise. A percentage is null where the mean size is within the margin. Agreement between methods doesn't show that they're right.", "quantities": [{"quantity": "the boundary's energy, in J/m²", "methods_and_checks": [{"for": ["MgO"], "about": "DFT at 0 K in the DFT code, on the lowest form that a search with potentials found, but for any that was set aside. r²SCAN relaxed it, and HSE06 and PBEsol are single points, scaled to their own bulk volumes. The boundary has the crystal's own composition. The parted faces keep the boundary's repeat, or a small multiple of it, with no larger reconstruction, and may keep part of the boundary. A larger repeat or a further search may find a weaker cut. Too few measurements could be compared to pass or fail our energies of oxides' boundaries. The mean error of r²SCAN was 0.83 J/m² for 2 loosely measured polycrystals, MgO and Al₂O₃ (45% of their size). Two or three ordered boundaries stood for each."}, {"for": ["TiN"], "about": "DFT at 0 K in the DFT code, on the lowest form that a search with potentials found, but for any that was set aside. r²SCAN relaxed it, and PBEsol and RPBE are single points, scaled to their own bulk volumes. The boundary has the crystal's own composition. The parted faces keep the boundary's repeat, or a small multiple of it, with no larger reconstruction, and may keep part of the boundary. A larger repeat or a further search may find a weaker cut. Our energies of conducting compounds' boundaries have no lab check, as we found no usable measurement."}], "members": [{"member": "MgO", "r²SCAN": 2.28, "HSE06": 2.174, "PBEsol": 2.151}, {"member": "TiN", "r²SCAN": 2.495, "PBEsol": 2.638, "RPBE": 1.964}], "agreement": {"margin": 0.02, "all methods": {"on_each_member's_sign": {"agree": 2, "disagree": 0}, "on_each_pair's_order": {"agree": 1, "disagree": 0}}, "PBEsol against r²SCAN": {"on_each_member's_sign": {"agree": 2, "disagree": 0}, "on_each_pair's_order": {"agree": 1, "disagree": 0}, "mean_difference": 0.007, "mean_absolute_difference_as_percent_of_the_mean_size": 5.7, "mean_absolute_difference_in_changes_between_members_as_percent_of_their_mean_size": 126.5}}}, {"quantity": "the work of separation, in J/m²", "methods_and_checks": [{"for": ["MgO"], "about": "DFT at 0 K in the DFT code, on the lowest form that a search with potentials found, but for any that was set aside. r²SCAN relaxed it, and HSE06 and PBEsol are single points, scaled to their own bulk volumes. The boundary has the crystal's own composition. The parted faces keep the boundary's repeat, or a small multiple of it, with no larger reconstruction, and may keep part of the boundary. A larger repeat or a further search may find a weaker cut. Too few measurements could be compared to pass or fail our energies of oxides' boundaries. The mean error of r²SCAN was 0.83 J/m² for 2 loosely measured polycrystals, MgO and Al₂O₃ (45% of their size). Two or three ordered boundaries stood for each."}, {"for": ["TiN"], "about": "DFT at 0 K in the DFT code, on the lowest form that a search with potentials found, but for any that was set aside. r²SCAN relaxed it, and PBEsol and RPBE are single points, scaled to their own bulk volumes. The boundary has the crystal's own composition. The parted faces keep the boundary's repeat, or a small multiple of it, with no larger reconstruction, and may keep part of the boundary. A larger repeat or a further search may find a weaker cut. Our energies of conducting compounds' boundaries have no lab check, as we found no usable measurement."}], "members": [{"member": "MgO", "r²SCAN": 1.17, "HSE06": 1.03, "PBEsol": 1.08}, {"member": "TiN", "r²SCAN": 1.53, "PBEsol": 1.52, "RPBE": 1.01}], "agreement": {"margin": 0.04, "all methods": {"on_each_member's_sign": {"agree": 2, "disagree": 0}, "on_each_pair's_order": {"agree": 1, "disagree": 0}}, "PBEsol against r²SCAN": {"on_each_member's_sign": {"agree": 2, "disagree": 0}, "on_each_pair's_order": {"agree": 1, "disagree": 0}, "mean_difference": -0.05, "mean_absolute_difference_as_percent_of_the_mean_size": 3.7, "mean_absolute_difference_in_changes_between_members_as_percent_of_their_mean_size": 22.2}}}, {"quantity": "the excess volume, in Å³/Å²", "methods_and_checks": [{"for": ["MgO"], "about": "DFT at 0 K in the DFT code, on the lowest form that a search with potentials found, but for any that was set aside. r²SCAN relaxed it, and HSE06 and PBEsol are single points, scaled to their own bulk volumes. The boundary has the crystal's own composition. The parted faces keep the boundary's repeat, or a small multiple of it, with no larger reconstruction, and may keep part of the boundary. A larger repeat or a further search may find a weaker cut. Too few measurements could be compared to pass or fail our energies of oxides' boundaries. The mean error of r²SCAN was 0.83 J/m² for 2 loosely measured polycrystals, MgO and Al₂O₃ (45% of their size). Two or three ordered boundaries stood for each."}, {"for": ["TiN"], "about": "DFT at 0 K in the DFT code, on the lowest form that a search with potentials found, but for any that was set aside. r²SCAN relaxed it, and PBEsol and RPBE are single points, scaled to their own bulk volumes. The boundary has the crystal's own composition. The parted faces keep the boundary's repeat, or a small multiple of it, with no larger reconstruction, and may keep part of the boundary. A larger repeat or a further search may find a weaker cut. Our energies of conducting compounds' boundaries have no lab check, as we found no usable measurement."}], "members": [{"member": "MgO", "r²SCAN": 1.16}, {"member": "TiN", "r²SCAN": 1.2}]}]}